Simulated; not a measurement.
{"subject": "Segregation of C to the coincidence interface of Cu(001) with TiN(001)", "series": ["Guests at the coincidence interface of Cu(001) with TiN(001), in which the guest changes", "C at the interfaces of Cu (fcc), in which the other material or the faces that meet changes"], "method": "Plane-wave PAW r²SCAN, at a cutoff of 510 eV, with no spin–orbit coupling, zero-point energy or entropy. The periodic cell has 177 sites and one guest for every 0.83 nm² of the interface, 9.1 Å from its images. Its size is fixed, and its second interface, whose atoms are held, is 15.0 Å away across the Cu. The learned potential PET-MAD proposed forms at the interface from 76 starts. r²SCAN relaxed 6 of those forms, mostly the likeliest to be lowest. The perfect crystal, in a cell of 108 sites, was searched likewise. The starts had the guest both on sites and in holes, and an atom that it replaces goes to the perfect crystal. A guest beside a vacancy wasn't tried, and a large one may lie lower there. Nor was it tried on the sites of the TiN or inside that, where it may lie lower. Relaxations ran to 0.015 eV/Å, looser than the program's default, on 5 k-points with a Gaussian smearing of 0.25 eV. Each energy is a single point on 30 k-points, at a smearing of 0.15 eV, with a search for lower electronic states, extrapolated to no smearing. In those the program solves a few k-points and interpolates to the rest, which isn't its default, and the search's trials take a coarser mesh. The other cells' meshes are about as dense. The other methods are such single points on r²SCAN's lowest structures, scaled to their own volume of Cu: PBEsol (480 eV, lengths × 0.9964) and RPBE (480 eV, lengths × 1.0269). Neighbours are an element's atoms up to 1.25 times as far as its nearest. A segregation energy is a form's energy less that of the guest's lowest form in the perfect crystal, so a negative one means that the interface binds it. Whether the guest would dissolve or precipitate isn't tested.", "known_errors": "In our tests on 6 cases at interfaces, twice the area moved the lowest segregation energy by 0.04 eV on average (8% of the mean size, and at most 0.11 eV), and the change in the work of separation by 0.07 eV on average (8% of the mean size, and at most 0.18 eV). Harder searches on other potentials found a form over 0.05 eV lower, in the bulk or at the interface, in none of 20 random cases, and on the faces in 4 of 20. None of those tests had a compound wire or SiO2. ", "lab_check": "Too few measurements could be compared to pass or fail our segregation energies at interfaces. Against the only one, a loosely measured enthalpy at Al's interface with Al₂O₃, r²SCAN bound the guest too weakly, by 57% of the measured size.", "clean_interface": {"method": "r²SCAN", "surface_cells_of_wire_and_partner": [13, 9], "angle_between_their_shortest_lattice_vectors_deg": 33.7, "wire_strain_percent": 0, "partner_principal_strains_percent": [1.5, 1.5], "wire_thickness_A": 15.0, "partner_thickness_A": 8.6, "wire_atoms_in_a_full_layer": 13, "wire_atoms_added_at_the_interface": 1, "wires_outer_layers": [{"atoms": 14, "spacing_from_the_partners_first_layer_A": 2.32}], "pairs_across_the_interface": {"Cu-N": {"shortest_A": 1.99, "within_2.44_A": {"pairs_per_nm2": 7.2, "mean_A": 2.01}}, "Cu-Ti": {"shortest_A": 2.67, "within_3.5_A": {"pairs_per_nm2": 45.7, "mean_A": 2.96}}}, "work_of_separation_J_m2": 1.44, "parted_face": "The faces keep the interface's own arrangement or number of atoms, so they aren't both perfect.", "work_of_adhesion_against_a_perfect_face_J_m2": 1.32, "work_of_parting_one_layer_within_the_wire_J_m2": 2.85, "found_by": "learned potentials' searches over translations and the number of the wire's atoms, with the lowest forms relaxed in r²SCAN. The orientation and termination were chosen, and the interface was kept sharp."}, "in_the_perfect_crystal": [{"form": "interstitial", "r²SCAN": {"nearest_site_of_the_clean_cell_A": 1.79, "guest_to_neighbours_A": {"Cu": [1.9, 1.9, 1.91, 1.91, 1.91, 1.91]}, "guest_Voronoi_volume_A3": 6.9, "largest_move_of_the_host_A": 0.12, "guest_Bader_charge_e": -1.01}}, {"form": "off its site, with one Cu site left empty 1.6 Å away", "r²SCAN": {"site_without_the_guest": {"neighbours": "12 Cu at a mean 2.53 Å", "Voronoi_volume_A3": 11.4}, "guest_off_that_site_A": 1.55, "guest_to_neighbours_A": {"Cu": [1.89, 1.89, 1.89, 1.89, 2.05]}, "guest_Voronoi_volume_A3": 9.7, "largest_move_of_the_host_A": 0.09, "guest_Bader_charge_e": -0.89, "above_the_lowest_eV": 1.0}}], "at_the_interface": [{"form": "interstitial, 1.1 Å from the plane", "such_places_per_nm2": 2.41, "r²SCAN": {"nearest_site_of_the_clean_cell_A": 1.56, "guest_to_neighbours_A": {"Cu": [1.96, 2.05, 2.09, 2.13, 2.13, 2.16], "Ti": [2.04]}, "guest_Voronoi_volume_A3": 8.3, "largest_move_of_the_host_A": 0.43, "guest_Bader_charge_e": -1.23, "segregation_energy_eV": -1.45}}, {"form": "interstitial, on the plane", "such_places_per_nm2": 2.41, "r²SCAN": {"nearest_site_of_the_clean_cell_A": 1.29, "guest_to_neighbours_A": {"N": [1.35]}, "guest_Voronoi_volume_A3": 8.5, "largest_move_of_the_host_A": 0.35, "guest_Bader_charge_e": -0.25, "segregation_energy_eV": -1.27}}, {"form": "in place of Cu, 0.1 Å from the plane", "such_places_per_nm2": 2.41, "r²SCAN": {"site_without_the_guest": {"neighbours": "1 N at a mean 1.99 Å, 7 Cu at a mean 2.53 Å and 4 Ti at a mean 2.93 Å", "Voronoi_volume_A3": 12.0}, "guest_off_that_site_A": 0.75, "guest_to_neighbours_A": {"N": [1.37]}, "guest_Voronoi_volume_A3": 8.1, "largest_move_of_the_host_A": 1.26, "guest_Bader_charge_e": -0.35, "segregation_energy_eV": -1.23}}, {"form": "interstitial, on the plane", "such_places_per_nm2": 2.41, "r²SCAN": {"nearest_site_of_the_clean_cell_A": 0.83, "guest_to_neighbours_A": {"N": [1.35]}, "guest_Voronoi_volume_A3": 8.4, "largest_move_of_the_host_A": 1.18, "guest_Bader_charge_e": -0.27, "segregation_energy_eV": -1.21}}, {"form": "interstitial, 1.1 Å from the plane", "such_places_per_nm2": 2.41, "r²SCAN": {"nearest_site_of_the_clean_cell_A": 1.0, "guest_to_neighbours_A": {"Cu": [1.98, 2.08, 2.09, 2.14, 2.16, 2.19], "Ti": [2.05]}, "guest_Voronoi_volume_A3": 8.6, "largest_move_of_the_host_A": 1.31, "guest_Bader_charge_e": -1.21, "segregation_energy_eV": -1.19}}, {"form": "in place of Cu, 1.1 Å from the plane", "such_places_per_nm2": 2.41, "r²SCAN": {"site_without_the_guest": {"neighbours": "9 Cu at a mean 2.54 Å, 1 Ti at a mean 2.67 Å and 4 N at a mean 3.41 Å", "Voronoi_volume_A3": 12.7}, "guest_off_that_site_A": 0.83, "guest_to_neighbours_A": {"Cu": [1.99, 2.02, 2.05, 2.13, 2.26, 2.46], "Ti": [2.05]}, "guest_Voronoi_volume_A3": 8.8, "largest_move_of_the_host_A": 1.11, "guest_Bader_charge_e": -1.19, "segregation_energy_eV": -0.98}}], "lowest_form": {"segregation_energy_eV": {"r²SCAN": -1.45, "PBEsol": -1.26, "RPBE": -1.12}, "agreement": "The methods agree on the sign. In r²SCAN, PBEsol and RPBE the interface binds the guest. They span 0.33 eV, or 23% of the largest."}, "cohesion": {"method": "The cell is parted between its two materials by 13 Å of vacuum, with a dipole correction, and relaxed. The change in the work of separation is the guest's energy on the faces less that in its lowest form at the interface (Rice and Wang's measure), so a positive one strengthens it and a negative one embrittles it. This is ideal brittle parting, with no plasticity, and it matters only as far as the guest gathers there. r²SCAN relaxed 7 of the potential's forms on the faces. Places that would also send a loosely bound Cu atom of the face to the perfect crystal aren't counted. The two materials stay joined at the cell's second interface.", "lab_check": "This sort missed its lab check, of the sign of a guest's effect on adhesion. With the guest in the lowest form that counted on either face, r²SCAN (in some cases r²SCAN+rVV10) had the right sign in 12 of 13 cases where it lowers a measured adhesion, and in 6 of 11 where it raises one (3 of 11 before we found values on oxides' faces unsound, and stopped counting them). With the guest kept on the wire's face those were 9 of 13 and 9 of 11. Most of the measurements are loose, and a bare face can be far more reactive than a real one.", "with_the_guest_on_the_face_of_the_wire": {"form": "added, 1.2 Å beneath the outermost plane of the face of Cu, though open to the vacuum", "r²SCAN": {"guest_to_neighbours_A": {"Cu": [1.88, 1.88, 1.9, 1.9, 2.1]}, "largest_move_of_the_host_A": 0.14, "guest_Bader_charge_e": -0.94, "change_in_work_function_eV": 0.07, "segregation_energy_eV": -1.16}, "change_in_work_of_separation_eV_per_guest": {"r²SCAN": 0.28, "PBEsol": 0.12, "RPBE": 0.17}, "at_this_coverage": {"r²SCAN": {"J_m2": 0.05, "percent_of_the_clean_work": 3.7}}, "agreement": "The methods agree on the sign. In r²SCAN, PBEsol and RPBE it raises the work of separation of the interface. They span 0.16 eV, or 57% of the largest."}, "with_the_guest_on_the_face_of_the_other_material": {"form": "added, 1.1 Å beyond the outermost plane of the face of TiN", "r²SCAN": {"guest_to_neighbours_A": {"N": [1.3]}, "largest_move_of_the_host_A": 0.17, "guest_Bader_charge_e": -0.09, "change_in_work_function_eV": 0.73, "segregation_energy_eV": -0.49}, "change_in_work_of_separation_eV_per_guest": {"r²SCAN": 0.96, "PBEsol": 0.95, "RPBE": 0.68}, "at_this_coverage": {"r²SCAN": {"J_m2": 0.19, "percent_of_the_clean_work": 12.9}}, "agreement": "The methods agree on the sign. In r²SCAN, PBEsol and RPBE it raises the work of this parting, which isn't the easiest. They span 0.28 eV, or 29% of the largest."}}, "structure": {"about": "The lowest form at the interface, relaxed in r²SCAN, in Å, from the guest outwards. The interface is normal to z.", "cell": [[-7.585, 5.057, 0.0], [-5.057, -7.585, 0.0], [3.792, -2.528, 23.66]], "atoms": "C 0.00 0.00 0.00; Cu -0.07 0.07 -1.96; Ti -0.07 -0.13 2.04; Cu -1.45 1.42 -0.30; Cu 0.43 -2.02 0.26; Cu 2.09 -0.23 0.29; Cu 1.03 1.83 -0.36; Cu -1.90 -1.02 0.10; N -0.48 1.91 2.29; N 2.06 0.21 2.30; N -2.15 -0.65 2.23; Cu -0.10 -2.44 -2.09; Cu 2.47 0.24 -2.07; N 0.38 -2.33 2.27; Cu -2.68 0.18 -2.06; Cu -0.10 2.65 -2.30; Ti 1.69 2.32 2.26; Cu 2.37 -2.23 -1.72; Ti -2.58 1.48 2.25; Cu -1.31 -3.65 -0.34; Ti 2.49 -1.98 2.27; Cu -0.93 3.80 -0.47; Ti -1.73 -2.77 2.27; Cu 3.70 1.49 -0.34; Cu -2.65 -2.32 -1.99; Cu 1.18 -1.10 -3.81; Cu -3.96 1.37 -0.16; Cu -1.35 -1.11 -3.83; Cu 2.41 2.78 -2.09; Cu -2.68 2.69 -2.01; Cu 1.18 1.39 -3.89; N -0.06 -0.22 4.30; Cu -1.39 1.38 -3.87; Cu 1.20 -4.18 -0.40; Cu -4.25 -1.00 -0.49; Cu 1.37 4.30 0.19; Cu 4.35 -1.28 0.20; Ti -0.88 3.96 2.21; Ti -0.46 1.87 4.34; Ti 4.15 0.64 2.25; Ti 2.02 0.19 4.33; Ti -2.13 -0.64 4.32; Ti -4.26 -1.02 2.18; Ti 0.36 -2.29 4.33; Ti 0.74 -4.44 2.20; N 1.23 4.41 2.21; N 3.74 2.73 2.26; N 1.64 2.31 4.30; N -2.59 1.47 4.27; N 4.58 -1.48 2.23; N 2.48 -1.91 4.29; Cu 4.99 0.12 -1.94; Cu 3.67 -1.09 -3.80; N -1.74 -2.75 4.30; Cu 1.16 -3.58 -3.89; N 2.92 -4.00 2.21; Cu -0.13 -4.97 -2.17; Cu -1.37 -3.61 -3.88; Cu 3.68 1.42 -3.88; Cu -3.85 -1.08 -3.90; Cu -0.09 0.16 -5.64; Cu -5.16 0.23 -2.28; Cu -0.11 5.22 -2.20; Cu -3.89 1.50 -3.87; Cu 1.19 3.99 -3.90; Cu -1.43 3.95 -3.89; N -0.89 4.00 4.26; N 4.16 0.62 4.30; N -4.26 -1.06 4.25; Cu -0.09 -2.34 -5.66; Cu 2.43 0.16 -5.66; Cu 6.09 1.00 0.22; N 0.79 -4.43 4.28; Cu -2.62 0.18 -5.67; Cu -0.10 2.69 -5.63; Ti 1.20 4.43 4.31; Ti 3.75 2.72 4.36; Ti -0.07 -0.21 6.43; Ti 4.59 -1.47 4.32; Ti 2.88 -4.04 4.32; Cu 2.44 -2.33 -5.65; Cu -2.61 -2.35 -5.67; N 6.26 1.05 2.22; Cu 2.43 2.70 -5.66; N -0.48 1.89 6.44; N 2.05 0.20 6.45; Cu -2.64 2.70 -5.66; N -2.17 -0.64 6.43; N 0.36 -2.33 6.44; Ti 1.63 2.31 6.43; Ti -2.59 1.46 6.39; Ti 2.47 -1.91 6.40; Ti -1.74 -2.75 6.42; Cu -0.10 -4.87 -5.66; Ti -0.90 3.99 6.40; Cu 1.18 -1.08 -7.44; Cu -6.44 -1.12 -3.91; Cu -1.35 -1.08 -7.44; Cu -5.15 0.19 -5.64; Cu 1.17 1.44 -7.43; Ti 6.27 1.05 4.31; Ti 4.16 0.63 6.43; Cu -1.35 1.45 -7.43; Cu -0.10 5.23 -5.66; Ti -4.28 -1.06 6.40; Ti 0.78 -4.44 6.43; N 1.21 4.42 6.44; N 3.73 2.73 6.48; N 4.58 -1.48 6.43; N 2.89 -4.01 6.44; Cu -2.64 5.22 -5.66; Cu 1.18 -3.60 -7.43; Cu -1.35 -3.61 -7.44; Cu 3.71 1.44 -7.44; Cu -3.88 -1.08 -7.43; N -0.07 -0.22 8.48; Cu 1.18 3.97 -7.43; Cu -3.89 1.44 -7.44; Cu -1.35 3.96 -7.43; Ti -0.49 1.84 8.47; Ti 2.04 0.15 8.48; Ti -2.22 -0.64 8.47; Ti 0.36 -2.29 8.48; N 1.60 2.32 8.56; N 2.46 -1.91 8.48; N 6.26 1.04 6.43; N -1.73 -2.73 8.56; Cu -0.08 0.18 -9.23; Cu -3.89 3.97 -7.45; N 4.13 0.60 8.56; Cu -0.07 -2.34 -9.23; Cu 2.44 0.19 -9.23; Cu -2.60 0.19 -9.22; Cu -0.07 2.72 -9.21; Ti 1.16 4.42 8.47; N 0.80 -4.46 8.56; Ti 3.73 2.73 8.51; Ti 4.62 -1.49 8.47; Ti 2.89 -3.98 8.47; Cu -2.62 -2.33 -9.20; Cu -6.41 -1.08 -7.43; Cu 2.45 2.70 -9.22; Cu -2.62 2.71 -9.22; Cu -0.08 -4.86 -9.22; N 4.99 -3.60 8.43; Cu -5.15 0.18 -9.21; Cu -0.08 5.24 -9.21; Ti 6.30 1.03 8.47; N 6.67 -1.07 8.48; Cu -2.60 5.23 -9.21; Cu -5.14 2.72 -9.23; N 3.32 -6.12 8.48; Cu -1.31 0.19 10.92; Cu -1.42 -2.42 10.65; Cu 1.28 2.64 10.65; Cu 1.21 0.16 10.99; Cu 1.19 -1.07 -11.00; Cu -1.30 1.48 -10.99; Cu -1.35 -1.10 -11.03; Cu 1.17 1.47 -11.03; Cu 1.18 -2.29 10.99; Cu 3.82 0.28 10.65; Cu -1.36 -3.57 -10.99; Cu 3.74 1.43 -10.99; Cu -3.87 -1.05 -10.99; Cu 1.12 -4.77 10.65; Cu -3.90 1.43 -10.99; Cu 1.22 3.99 -10.99; Cu -1.33 3.96 -10.99; Cu 3.70 -2.33 10.92; Cu -3.89 -2.35 10.99; Cu 3.73 2.73 11.10; Cu -3.85 4.01 -11.03; Cu 3.72 -4.88 10.92; Cu 6.29 0.21 10.99; Cu -6.42 -1.08 -10.99; Cu 6.26 -2.31 10.92; Cu -6.37 1.44 -11.03"}, "run_times": ["relaxations with the learned potential PET-MAD, which propose the guest's sites, 4 runs (108 to 177 atoms): 87 to 745 s each on 16 vCPUs (AMD EPYC, Intel Xeon).", "r²SCAN relaxation, 3 runs (108 to 109 atoms): 95 to 195 s each on 8 vCPUs (AMD EPYC, Intel Xeon).", "r²SCAN single point, with a search for lower electronic states, in the DFT code, 4 runs (108 to 177 atoms): 33 to 73 s each on one H200.", "PBEsol stresses of the perfect crystal, for its lattice, in the DFT code (1 atoms): 4 s on 16 vCPUs (AMD EPYC).", "PBEsol single point, with a search for lower electronic states, in the DFT code (109 atoms): 508 s on 16 vCPUs (AMD EPYC).", "PBEsol single point, with a search for lower electronic states, in the DFT code, 3 runs (108 to 177 atoms): 22 to 48 s each on one H200.", "RPBE stresses of the perfect crystal, for its lattice, in the DFT code (1 atoms): 5 s on 16 vCPUs (AMD EPYC).", "RPBE single point, with a search for lower electronic states, in the DFT code (109 atoms): 420 s on 16 vCPUs (AMD EPYC).", "RPBE single point, with a search for lower electronic states, in the DFT code, 5 runs (108 to 178 atoms): 30 to 49 s each on one H100.", "r²SCAN relaxation, 13 runs (176 to 178 atoms): 324 to 1,214 s each on 16 vCPUs (AMD EPYC, Intel Xeon, Intel Xeon Platinum 8375C).", "r²SCAN single point, with a search for lower electronic states, in the DFT code, 7 runs (177 to 178 atoms): 1,257 to 6,218 s each on 16 vCPUs (AMD EPYC, Intel Xeon).", "PBEsol single point, with a search for lower electronic states, in the DFT code, 4 runs (178 atoms): 45 to 51 s each on one H100.", "RPBE single point, with a search for lower electronic states, in the DFT code, 2 runs (177 atoms): 39 to 46 s each on one H200.", "r²SCAN relaxation (177 atoms): 19 s on one H200.", "r²SCAN relaxation, 8 runs (177 to 178 atoms): 18 to 41 s each on one H100.", "r²SCAN single point, with a search for lower electronic states, in the DFT code, 4 runs (178 atoms): 77 to 80 s each on one H100."]}